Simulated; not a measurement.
{"formula": "AgO", "space_group": "P4_2/mmc", "property": "electric field gradients and quadrupole couplings", "method": {"name": "r²SCAN", "program": "dft", "known_error": "In our tests on 74 crystals, 83 quadrupole couplings of various elements lay typically 10% from the measured ones, and within 25% four times in five, though small ones can be far off."}, "notes": ["The gradients are for atoms at rest. Vzz is the tensor's principal value of largest size. A coupling is the size of eQVzz/h, for the isotope's tabulated quadrupole moment Q (Stone, IAEA, INDC(NDS)-0833, 2021)."], "caution": "Some of these results are doubtful; see the notes after them.", "values": {"sites": {"Ag": {"Vzz_1e21_V_per_m2": 10.7, "asymmetry": 0.41}, "O": {"Vzz_1e21_V_per_m2": -0.61, "asymmetry": 0.0, "Vzz_axis": "along c", "isotope": "17O", "quadrupole_coupling_size_MHz": 0.375, "highest_NQR_line_MHz": 0.113}}}, "structure": {"cell": {"a": 3.237, "c": 5.543}, "sites": [["Ag", "2c", 0, 0.5, 0], ["O", "2e", 0, 0, 0.25]], "relaxed_in": "r²SCAN", "starting_structure": "a calculated one from the Materials Project"}, "ground_state": {"method": "r²SCAN", "program": "dft", "energy_above_hull_meV_per_atom": 0, "magnetic_order": "none"}, "notes_on_the_results": {"notes": ["By Löwdin's projections, O's p orbital along the axis of Vzz holds 1.66 electrons, and the two across it 1.66 each on average. These counts move charge from anions to cations, so they compare only between sites with like neighbours, and to about 0.03 electron. In our tests an imbalance of under 0.2 electron followed the gradient poorly.", "At Ag, a coarser mesh of k-points may change the gradient by up to a quarter, or by 0.04 × 10²¹ V/m² where it is small.", "The remaining notes are on the crystal's structure and ground state.", "The crystal's relaxation began in space group C2/c with 4 atoms in the primitive cell, and ended within 0.03 Å of the higher symmetry of space group P4_2/mmc.", "By the formula's charges, there are holes on its Ag or its anions, which r²SCAN may spread too far. So the real crystal may have moments or a gap, as most other salts with such holes do in our calculations."]}, "run_times": {"this_property": ["r²SCAN single point with electric field gradients (4 atoms, 17,500 k-points): 12 s on 16 vCPUs (AMD EPYC).", "r²SCAN single point with electric field gradients (4 atoms, 6,480 k-points): 16 s on 4 vCPUs (AMD EPYC).", "r²SCAN single point (4 atoms, 3,600 k-points): 13 s on 4 vCPUs (AMD EPYC).", "Together these used 5.1 vCPU-minutes."]}}